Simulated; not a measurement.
{"material": "amorphous SiO₂/largely crystalline HfO₂ with an oxide layer of 75% Dy and 25% Sc", "family": "dipole layers between amorphous silica and largely crystalline hafnia", "design": {"dopant": "Sc", "codopant": "Dy", "share": 75}, "added_cations_1e14_per_cm2": {"Dy": 5.44, "Sc": 1.81}, "method": "Learned potentials made this structure. NEP89 quenched the two films, and PET-MAD relaxed them, and then, with every mass set to 25 u, melted the middle of the stack at 5000 K, held it at 3200 K for 4.5 ps, cooled it to 1400 K in 9 ps and then to 100 K, and relaxed it. r²SCAN in our DFT code at 500 eV (PAW, Γ point, dipole correction) then relaxed it for up to 12 steps, towards 0.12 eV/Å. Atoms tagged 0 stayed where the potentials put them, and those tagged 2 moved as one body. The undoped stacks' and crystalline oxides' values were calculated beforehand in our DFT code, with the same PAW files. A threshold shift is the vacuum step of a blank, which is the same stack with a layer of HfO₂, less this stack's. The learned potential is poor for open 4f shells, so it melted Y in place of Dy, and only the DFT relaxation tells the two apart. There Dy is trivalent, with its 4f electrons held in the core, so their levels are left out of the gap.", "check_against_measurements": "This method missed its check: for six elements, differences between mean shifts were 0.32 V off, where 0.25 was allowed and predicting no change gives 0.44. That supports a large change's direction, and not its size. The other quantities are unchecked. Measured with Dy alone, in other stacks: about −0.25 V from a 1 nm cap, of which an unknown share reached the interface (Van Elshocht et al., Journal of Vacuum Science and Technology B 27, 209, 2009). Measured with Sc alone, in other stacks: −0.05 V for a whole film of its oxide, with fixed charge taken out (Adachi et al., ECS Transactions 11(4), 157, 2007).", "limits": "There is no silicon channel, gate metal or fixed charge, and the layer was put at the interface by hand. The potentials have no explicit long-range electrostatics. PET-MAD's energies favour large dipoles more than r²SCAN's do, so it probably exaggerates differences between layers. The slab's free faces can set its gap. The melt's height is fixed by an assumed volume for each oxide, which the added thickness mostly repeats.", "note": "This is one small glass. Its step scatters from glass to glass by 0.6 to 1.2 V, depending on the layer, so only the mean of many is a prediction. A state's shares are as our DFT code divides it among the atoms, and another division would give other shares.", "caution": "Some of these results are doubtful; see the notes after them.", "zero_of_the_shifts": "The blank only adds HfO₂ to HfO₂, which should shift nothing, yet its vacuum step lies 0.26 ± 0.05 V from that of the stack with no layer, for an unknown cause. So the zero of these shifts is unsure by about that much, and those from the blank were mostly more negative than the measured ones.", "threshold_shift_of_all_cells_V": {"mean": -0.432, "standard_error": 0.078, "cells": 127, "mean_from_the_stack_with_no_layer": -0.169}, "r2SCAN": {"vacuum_step_hafnia_less_silica_eV": -2.022, "slab_gap_eV": 3.989, "highest_filled_state_shares": {"Si": 0.03, "O": 0.95, "Hf": 0.0, "Dy": 0.01, "Sc": 0.0}, "lowest_empty_state_shares": {"Si": 0.0, "O": 0.39, "Hf": 0.6, "Dy": 0.0, "Sc": 0.01}, "threshold_shift_V": 1.061, "largest_force_left_eV_per_angstrom": 0.083, "dopants": {"Dy": {"effective_coordination_number": 5.41, "oxygen_bond_angstrom": 2.27, "share_of_its_oxygens_on_Si": 0.63, "share_of_its_oxygens_on_Hf": 0.44}, "Sc": {"effective_coordination_number": 5.1, "oxygen_bond_angstrom": 2.096, "share_of_its_oxygens_on_Si": 0.22, "share_of_its_oxygens_on_Hf": 0.67}}, "Si_O_Si_bridges": 38, "oxygens_on_one_Si": 20, "O_O_bonds": 0}, "structure_from_the_learned_potentials": {"cell_angstrom": [10.5, 10.5, 29.0], "elements": "Si O Si O O Si Si O Si O O O O Si O Si O O O O Si O Si O O Si Si Si O O O O Si O O Si O O O Si O O O Si O Si O O O O O O O Si Si O O O O O O O Si Si Si O Si O O Si O O Hf Hf Hf Hf Hf O O O Hf Hf O Hf Hf O O O O O O Hf O O O O O O Hf Hf O Hf O O O O O O Hf O O O Hf O Hf O Hf Hf O O O O O Hf O Hf O O O O O Hf Hf O Hf Hf O O O O O O O O O Dy O O O O O O Dy Dy Sc Sc O O O Dy Dy Dy O O", "tags": "11110010100100000000010111100001010100101010001010110011000111111111001122212222211122112112121211111212111212122212112122121212122112212111212211111111111111111111", "positions_angstrom": [[7.091, 4.767, 9.08], [1.474, 3.618, 10.948], [1.388, 2.019, 10.943], [8.981, 6.306, 18.032], [0.617, 8.298, 5.738], [5.634, 7.336, 8.418], [0.135, 2.217, 16.338], [6.863, 6.361, 8.868], [9.86, 6.629, 13.529], [8.092, 10.269, 7.814], [0.619, 5.64, 5.874], [4.894, 7.85, 9.754], [3.835, 1.949, 5.248], [0.667, 4.243, 6.704], [4.625, 6.351, 7.592], [8.202, 0.136, 6.22], [4.425, 3.103, 7.489], [7.179, 9.641, 5.408], [0.771, 4.534, 8.302], [8.822, 2.155, 8.448], [4.677, 1.736, 8.327], [5.726, 4.148, 9.667], [8.435, 2.931, 7.081], [2.632, 9.001, 9.468], [7.927, 4.941, 16.203], [3.426, 5.686, 15.621], [6.685, 2.252, 13.039], [1.352, 7.004, 6.334], [7.817, 1.752, 6.097], [5.42, 7.312, 5.246], [9.778, 3.491, 6.382], [0.481, 9.507, 10.714], [3.579, 0.453, 5.89], [8.279, 2.322, 12.557], [2.006, 3.444, 6.271], [3.34, 7.729, 10.179], [9.753, 10.49, 5.739], [1.272, 7.04, 7.967], [3.178, 7.652, 11.786], [5.799, 8.831, 5.812], [6.494, 0.722, 13.539], [2.869, 7.014, 5.785], [2.076, 1.38, 12.255], [7.788, 0.97, 8.863], [6.238, 1.427, 8.651], [0.658, 9.84, 6.236], [8.274, 4.507, 10.097], [2.009, 0.063, 5.681], [0.353, 5.998, 10.454], [0.725, 9.852, 7.845], [8.096, 0.583, 10.42], [8.459, 5.85, 13.267], [3.978, 0.544, 7.469], [3.627, 3.347, 6.093], [0.203, 9.334, 12.323], [1.625, 1.058, 9.634], [5.976, 8.555, 7.405], [4.214, 4.76, 5.494], [7.401, 4.099, 7.604], [2.439, 4.606, 16.29], [1.362, 9.457, 13.497], [4.093, 2.13, 9.81], [4.908, 3.249, 10.735], [1.208, 5.901, 9.126], [8.979, 1.134, 11.67], [4.092, 4.18, 11.711], [1.338, 9.975, 9.376], [9.959, 7.932, 12.575], [4.566, 9.791, 5.33], [4.319, 6.324, 5.99], [10.222, 1.998, 11.111], [2.749, 6.221, 9.751], [6.75, 4.34, 22.222], [9.337, 2.586, 23.321], [4.086, 9.589, 23.313], [2.359, 4.149, 18.209], [9.339, 9.586, 23.318], [8.19, 0.84, 23.746], [5.34, 6.087, 21.737], [2.619, 6.088, 21.933], [1.503, 4.34, 22.224], [5.148, 6.28, 19.634], [6.5, 9.473, 18.146], [10.369, 2.426, 19.675], [9.336, 6.085, 23.32], [5.381, 4.342, 23.697], [9.236, 7.872, 19.991], [1.266, 4.253, 20.037], [0.13, 7.841, 23.687], [3.221, 5.938, 14.035], [0.86, 2.593, 17.827], [1.503, 7.84, 22.217], [9.549, 10.474, 12.65], [8.189, 4.34, 23.748], [10.356, 3.637, 15.693], [0.13, 4.335, 23.694], [9.299, 1.314, 16.588], [9.167, 0.922, 19.275], [2.353, 7.577, 18.171], [2.515, 0.939, 14.133], [1.104, 0.787, 20.113], [6.752, 7.834, 22.218], [3.508, 2.405, 14.794], [2.616, 2.591, 21.937], [6.593, 0.819, 20.097], [4.126, 0.866, 19.433], [3.396, 5.758, 18.874], [0.092, 2.582, 21.738], [5.409, 2.433, 19.558], [7.871, 6.085, 21.927], [6.457, 7.868, 20.175], [5.337, 2.597, 21.737], [6.753, 0.839, 22.219], [2.616, 9.59, 21.925], [10.491, 9.6, 19.496], [5.379, 0.841, 23.685], [6.13, 9.918, 14.924], [5.173, 9.773, 19.661], [8.19, 7.832, 23.746], [9.213, 4.182, 19.426], [7.865, 2.591, 21.932], [2.94, 7.843, 23.744], [7.952, 9.667, 15.699], [4.087, 2.591, 23.323], [4.944, 5.157, 15.862], [1.5, 0.839, 22.219], [6.877, 2.607, 18.078], [2.94, 0.838, 23.744], [1.276, 7.758, 20.008], [0.088, 9.59, 21.733], [5.38, 7.84, 23.69], [7.784, 7.895, 18.587], [7.683, 0.623, 17.617], [2.939, 4.342, 23.754], [4.088, 6.09, 23.323], [10.294, 6.03, 19.628], [5.339, 9.585, 21.73], [6.419, 6.353, 18.133], [9.087, 9.36, 17.913], [6.168, 4.43, 19.978], [0.095, 6.084, 21.74], [4.028, 8.166, 19.151], [0.13, 0.834, 23.692], [7.862, 9.586, 21.936], [3.958, 10.124, 14.596], [10.088, 9.548, 15.89], [0.976, 1.065, 15.493], [0.966, 5.954, 17.952], [10.007, 7.152, 15.111], [3.093, 7.205, 16.249], [6.026, 0.864, 16.366], [5.903, 2.359, 11.649], [5.117, 2.873, 16.015], [2.409, 5.38, 11.979], [7.57, 4.607, 18.188], [9.889, 5.463, 16.293], [4.108, 3.201, 18.156], [1.116, 9.14, 17.76], [0.469, 5.511, 13.157], [9.754, 4.358, 11.495], [6.684, 5.694, 14.573], [3.485, 8.123, 13.913], [5.688, 7.951, 14.413], [6.388, 3.399, 14.141]]}, "structure_after_r2SCAN": {"cell_angstrom": [10.5, 10.5, 29.0], "elements": "Si O Si O O Si Si O Si O O O O Si O Si O O O O Si O Si O O Si Si Si O O O O Si O O Si O O O Si O O O Si O Si O O O O O O O Si Si O O O O O O O Si Si Si O Si O O Si O O Hf Hf Hf Hf Hf O O O Hf Hf O Hf Hf O O O O O O Hf O O O O O O Hf Hf O Hf O O O O O O Hf O O O Hf O Hf O Hf Hf O O O O O Hf O Hf O O O O O Hf Hf O Hf Hf O O O O O O O O O Dy O O O O O O Dy Dy Sc Sc O O O Dy Dy Dy O O", "tags": "11110010100100000000010111100001010100101010001010110011000111111111001122212222211122112112121211111212111212122212112122121212122112212111212211111111111111111111", "positions_angstrom": [[7.051, 4.763, 9.065], [1.458, 3.518, 10.911], [1.357, 1.926, 10.899], [8.687, 5.976, 17.776], [0.617, 8.298, 5.738], [5.634, 7.336, 8.418], [-0.116, 1.961, 16.089], [6.863, 6.361, 8.868], [9.716, 6.525, 13.408], [8.092, 10.269, 7.814], [0.619, 5.64, 5.874], [4.89, 7.822, 9.765], [3.835, 1.949, 5.248], [0.667, 4.243, 6.704], [4.625, 6.351, 7.592], [8.202, 0.136, 6.22], [4.425, 3.103, 7.489], [7.179, 9.641, 5.408], [0.771, 4.534, 8.302], [8.822, 2.155, 8.448], [4.677, 1.736, 8.327], [5.642, 4.203, 9.604], [8.435, 2.931, 7.081], [2.628, 8.949, 9.458], [7.648, 4.692, 15.922], [3.277, 5.414, 15.462], [6.626, 2.072, 12.875], [1.352, 7.004, 6.334], [7.817, 1.752, 6.097], [5.42, 7.312, 5.246], [9.778, 3.491, 6.382], [0.434, 9.404, 10.654], [3.579, 0.453, 5.89], [8.258, 2.196, 12.575], [2.006, 3.444, 6.271], [3.333, 7.673, 10.158], [9.753, 10.49, 5.739], [1.272, 7.04, 7.967], [3.107, 7.557, 11.748], [5.799, 8.831, 5.812], [6.383, 0.507, 13.212], [2.869, 7.014, 5.785], [2.024, 1.212, 12.172], [7.788, 0.97, 8.863], [6.238, 1.427, 8.651], [0.658, 9.84, 6.236], [8.196, 4.461, 10.116], [2.009, 0.063, 5.681], [0.358, 5.935, 10.445], [0.725, 9.852, 7.845], [8.092, 0.52, 10.398], [8.356, 5.666, 13.182], [3.978, 0.544, 7.469], [3.627, 3.347, 6.093], [0.094, 9.175, 12.231], [1.602, 0.992, 9.595], [5.976, 8.555, 7.405], [4.214, 4.76, 5.494], [7.401, 4.099, 7.604], [2.223, 4.366, 16.059], [1.219, 9.211, 13.436], [4.054, 2.124, 9.792], [4.896, 3.248, 10.67], [1.203, 5.891, 9.104], [8.961, 1.044, 11.657], [4.112, 4.117, 11.729], [1.329, 9.91, 9.354], [9.748, 7.822, 12.442], [4.566, 9.791, 5.33], [4.319, 6.324, 5.99], [10.197, 1.92, 11.105], [2.756, 6.164, 9.706], [6.381, 4.011, 21.951], [8.968, 2.258, 23.05], [3.718, 9.26, 23.042], [2.063, 3.846, 17.943], [8.97, 9.257, 23.047], [7.821, 0.511, 23.475], [4.972, 5.759, 21.467], [2.25, 5.76, 21.662], [1.134, 4.011, 21.954], [4.844, 5.963, 19.365], [6.221, 9.158, 17.866], [10.045, 2.105, 19.401], [8.967, 5.756, 23.049], [5.012, 4.013, 23.426], [8.919, 7.55, 19.728], [0.933, 3.942, 19.776], [-0.238, 7.513, 23.416], [3.207, 5.698, 13.881], [0.575, 2.312, 17.585], [1.134, 7.511, 21.946], [9.516, 10.364, 12.615], [7.82, 4.011, 23.478], [10.129, 3.384, 15.44], [-0.239, 4.006, 23.424], [9.055, 1.068, 16.349], [8.851, 0.598, 19.016], [2.047, 7.261, 17.951], [2.365, 0.712, 14.027], [0.775, 0.462, 19.847], [6.383, 7.506, 21.948], [3.276, 2.195, 14.717], [2.247, 2.263, 21.666], [6.27, 0.497, 19.85], [3.847, 0.537, 19.078], [3.069, 5.451, 18.66], [-0.277, 2.253, 21.468], [5.115, 2.111, 19.287], [7.502, 5.757, 21.656], [6.146, 7.553, 19.903], [4.969, 2.269, 21.466], [6.385, 0.511, 21.948], [2.247, 9.261, 21.654], [10.178, 9.284, 19.229], [5.01, 0.512, 23.415], [5.98, 9.682, 14.584], [4.881, 9.452, 19.368], [7.821, 7.504, 23.475], [8.892, 3.851, 19.148], [7.497, 2.262, 21.661], [2.571, 7.514, 23.473], [7.758, 9.457, 15.448], [3.718, 2.262, 23.052], [4.781, 4.884, 15.758], [1.132, 0.51, 21.948], [6.562, 2.301, 17.794], [2.571, 0.509, 23.473], [0.949, 7.431, 19.752], [-0.28, 9.262, 21.462], [5.012, 7.511, 23.419], [7.492, 7.58, 18.318], [7.43, 0.285, 17.295], [2.57, 4.014, 23.483], [3.72, 5.761, 23.052], [9.984, 5.694, 19.354], [4.97, 9.256, 21.459], [6.131, 6.04, 17.889], [8.813, 9.043, 17.641], [5.859, 4.11, 19.725], [-0.273, 5.756, 21.469], [3.726, 7.845, 18.91], [-0.239, 0.506, 23.422], [7.494, 9.258, 21.666], [3.851, 9.928, 14.385], [9.91, 9.307, 15.658], [0.763, 0.808, 15.307], [0.663, 5.644, 17.68], [9.818, 7.031, 14.989], [2.896, 6.93, 16.075], [5.808, 0.561, 16.054], [6.0, 2.357, 11.441], [4.954, 2.606, 15.855], [2.361, 5.28, 11.879], [7.269, 4.302, 17.901], [9.591, 5.214, 16.008], [3.813, 2.918, 17.933], [0.847, 8.848, 17.514], [0.393, 5.467, 13.088], [9.729, 4.258, 11.446], [6.401, 5.418, 14.273], [3.287, 7.91, 13.876], [5.51, 7.697, 14.219], [6.196, 3.134, 14.009]]}, "notes_on_the_results": {"known_limit": "Where our DFT code holds a lanthanide's 4f shell in the core, it uses pslibrary's PAW files with an added f projector. That projector was set by agreement with VASP, so a repeat in VASP isn't wholly independent. "}, "run_times": ["melt and quench of 2 cells with the learned potential PET-MAD, 64 runs (164 atoms): 2,870 to 5,125 s each on 4 vCPUs (AMD EPYC).", "r²SCAN relaxation in our DFT code, 128 runs (164 atoms): 122 to 1,159 s each on 16 vCPUs (AMD EPYC, Intel Xeon).", "HSE06 single point in our DFT code, 4 runs (164 atoms): 461 to 818 s each on 16 vCPUs (AMD EPYC, Intel Xeon)."]}